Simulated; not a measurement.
{"formula": "LiAgNp2O2Te2", "space_group": "P-4m2", "property": "magnetic ground state among collinear orders", "method": {"name": "r²SCAN", "program": "dft", "known_error": "On compounds of Ce, Yb and the actinides in our tests, it told rightly whether a magnet has a net moment or is an antiferromagnet in 29 of 41, and gave moments to 30 of 43 that have no magnetic order."}, "notes": ["The moments are spins alone, and a site's is that within a sphere whose radius is about 0.4 of its atom's shortest bond.", "The values with spin–orbit coupling rest on a further run, with no atom moved and the spins started along c. All the others leave it out. A small change in an actinide's spin doesn't show that the coupling matters little.", "A partly filled 5f shell has several states in r²SCAN, and a calculation can end in one that is up to 0.1 eV per atom above the lowest, with another gap and another ranking of the magnetic orders.", "The moments on neptunium are the spins alone, without the orbital moment, which opposes the spin and is usually as large or larger. The real moments on neptunium, and their order, may be quite different, or they may vanish.", "The fillings of the 5f orbitals in these states weren't compared, so some of the difference between them may not be a coupling of the spins.", "r²SCAN puts the filled 5f levels of neptunium too high and the empty ones too low, so the real gap may be much wider than r²SCAN's.", "With spin–orbit coupling a gap in r²SCAN is usually too narrow, so it needn't be nearer the real one than the gap without."], "caution": "Some of these results are doubtful; see the notes after them.", "values": {"magnetic_order": "antiferromagnetic", "kind_of_order_is_decided_in_this_method": true, "net_moment_μB_per_formula_unit": 0.0, "site_moments_μB": {"Np": [3.37, -3.37]}, "with_spin_orbit": {"sizes_of_spin_moments_μB": {"Np": 3.22}}, "without_it_on_the_same_k_points": {"sizes_of_spin_moments_μB": {"Np": 3.37}}, "list_of_orders": [{"order": "the ground state's order (spins opposed in 3/4 of the Np–Np pairs at 3.76 Å, half at 4.14 Å and 1/4 at 7.95 Å)", "energy_meV_per_magnetic_atom": -177}, {"order": "spins opposed in 3/4 of the Np–Np pairs at 3.76 Å, half at 4.14 Å and 3/4 at 7.95 Å", "energy_meV_per_magnetic_atom": -176}, {"order": "spins opposed in all of the Np–Np pairs at 3.76 Å, none at 4.14 Å and all at 7.95 Å", "energy_meV_per_magnetic_atom": -25}, {"order": "spins opposed in half of the Np–Np pairs at 3.76 Å, half at 4.14 Å and half at 7.95 Å", "energy_meV_per_magnetic_atom": -25}, {"order": "parallel spins", "energy_meV_per_magnetic_atom": 0}]}, "structure": {"cell": {"a": 4.138, "c": 9.802}, "sites": [["Li", "1a", 0, 0, 0], ["Ag", "1b", 0.5, 0.5, 0], ["Np", "2g", 0, 0.5, 0.3803], ["O", "1c", 0.5, 0.5, 0.5], ["O", "1d", 0, 0, 0.5], ["Te", "2g", 0, 0.5, 0.8046]], "relaxed_in": "r²SCAN", "starting_structure": "a calculated one from the Open Quantum Materials Database"}, "ground_state": {"method": "r²SCAN", "program": "dft", "energy_above_hull_meV_per_atom": 0}, "notes_on_the_results": {"notes": ["By their coarse meshes of k-points, the list's energies can be several meV off.", "Spins are opposed in 3/4 of the Np–Np pairs at 3.75 Å and in half at 4.14 Å.", "This is the lowest state found from nine collinear starts. The list's distances and energies, per Np, are from rougher runs with fewer k-points, on the structure relaxed from parallel spins. With the two compared states relaxed and with the full k-points, this state lies 179 meV per Np below parallel spins. The list leaves out further states, from −24 up.", "The ground state's band edges weren't searched for again with spin–orbit coupling, so its gap with that may be too wide."]}}